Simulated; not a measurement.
{"formula": "ScHf2Zn6", "space_group": "P6/mmm", "property": "plasma frequency and Fermi velocity", "method": {"name": "r²SCAN", "program": "The DFT code and BoltzTraP2 26.3.1", "known_error": "In our tests on 28 metals, its plasma frequencies missed the measured ones by 13% in the median and were mostly too high, most of all in the magnets Fe and FeSn, at 1.7 and 2.6 times the measured."}, "notes": ["BoltzTraP2 interpolated the bands from 132 irreducible k-points. The sums over the Fermi surface are at 300 K, without spin–orbit coupling. The plasma frequency is Drude's, unscreened. All electrons are taken to have one mean free path λ, which isn't calculated. Correlations that make electrons heavier are left out."], "structure": {"cell": {"a": 7.416, "c": 3.146}, "sites": [["Sc", "1a", 0, 0, 0], ["Hf", "2c", "1/3", "2/3", 0], ["Zn", "6k", 0.3343, 0, 0.5]], "relaxed_in": "r²SCAN", "starting_structure": "a calculated one from the Alexandria database"}, "values": {"plasma_frequency_eV": 4.28, "rms_fermi_velocity_1e5_m_per_s": 4.87, "resistivity_times_mean_free_path_1e-16_ohm_m2": 13.7, "lowest_plasma_frequency_eV": 3.82, "highest_plasma_frequency_eV": 5.09, "resistivity_times_mean_free_path_along_best_axis_1e-16_ohm_m2": 9.7, "resistivity_times_mean_free_path_along_worst_axis_1e-16_ohm_m2": 17.2}, "ground_state": {"method": "r²SCAN", "program": "dft", "energy_above_hull_meV_per_atom": 7, "magnetic_order": "none"}, "notes_on_the_results": {"notes": ["The plasma frequency is 3.82 eV in the ab plane and 5.09 along c, with a root mean square of 4.28. On their own k-mesh, these sums have 0.49 states per eV and atom at the Fermi level.", "The resistivity times λ is 17.2 × 10⁻¹⁶ Ω m² in the ab plane and 9.70 along c, with a harmonic mean of 13.7."]}, "run_times": {"this_property": ["r²SCAN single point with band energies, 2 runs (9 atoms, 351 k-points): 19 s (bands at 64 k-points) and 27 s (bands at 132 k-points) on 4 vCPUs (AMD EPYC).", "r²SCAN single point with band energies (9 atoms, 351 k-points, bands at 320 k-points): 18 s on 16 vCPUs (AMD EPYC).", "BoltzTraP2, band interpolation and Boltzmann transport, 2 runs (9 atoms, 7 bands): 4 s (64 irreducible k-points) and 4 s (132 irreducible k-points) on 4 vCPUs (AMD EPYC).", "Together these used 8.4 vCPU-minutes."]}}